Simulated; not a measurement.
{"formula": "SmTiO3", "space_group": "Pnma", "property": "surface energy and band edges", "of": {"face": "(0 1 0)", "terminations": ["SmO, with O at 1.52 Å beneath it as cut", "O, with Ti at 0.40 Å beneath it as cut"]}, "method": {"name": "r²SCAN+U (U = 1.4 eV on Ti) on a slab", "program": "our DFT code"}, "notes": ["The cut breaks 19.2 Sm–O (2.35 to 2.70 Å) and 6.4 Ti–O (2.03 Å) bonds per nm², for the two new faces together.", "The slab's two sides differ, so its energy and stress are their means, and any pair of numbers is in the order of the terminations.", "With a U, the d or f electrons at a face may have several states, and no other was sought.", "The slab is bare and stoichiometric. A learned potential (PET-OMat) chose its cut.", "The remaining notes are on the crystal's structure and ground state.", "Sm is calculated as trivalent, with its 4f electrons held in the core, so their moment and levels are left out. Its PAW file is pslibrary's, regenerated with an added f projector that was set by agreement with VASP.", "Sm's empty 4f level may really lie below the conduction band, and narrow the gap.", "r²SCAN+U can choose the wrong magnetic order, or give one to a crystal that really has none.", "A U can give moments to a compound with one d electron that really has none, as it does the metal SrVO₃, and VO₂, whose ions really pair."], "caution": "Some of these results are doubtful; see the notes after them.", "structure": {"cell": {"a": 5.774, "b": 7.699, "c": 5.422}, "sites": [["Sm", "4c", 0.0712, 0.25, 0.4787], ["Ti", "4a", 0, 0, 0], ["O", "4c", 0.4668, 0.25, 0.6108], ["O", "8d", 0.1937, 0.5524, 0.6955]], "relaxed_in": "r²SCAN+U (U = 1.4 eV on Ti)", "starting_structure": "a calculated one from the Materials Project", "slab": {"atoms": 60, "thickness_A": 23.1, "surface_cell": {"a": 5.42, "b": 5.77, "gamma": 90.0}}}, "values": {"mean_surface_energy_J_per_m2": null, "ionisation_energy_eV": null, "electron_affinity_eV": null}, "ground_state": {"method": "r²SCAN+U", "program": "our DFT code", "energy_above_hull_meV_per_atom": 0, "magnetic_order_without_4f_moments": "ferromagnetic"}, "notes_on_the_results": {"notes": ["Those differ slightly, which adds to the error of any difference between the runs, and can by itself fail a check.", "As cut, the slab has an electric field inside, from a polar cut or from charge that passes between its sides, and it wasn't relaxed. Another termination of this face needn't have one. Such a field tilts a slab's levels, and makes its energy depend on its thickness. So its figures are unreliable, and none is given as a value.", "The remaining notes are on the crystal's structure and ground state.", "The lowest calculated mixture of competing phases rests on the fitted energy of Ti, with which that metal's compounds are usually off by 0.1 eV for each of its atoms, and seldom by over 0.3. Alloys and other metal-rich compounds of Ti are left out in r²SCAN+U, and one of them might lower the mixture."], "on_the_method": {"known_error": "None applies, since it gives no value."}}, "run_times": {"this_property": ["The learned potential PET-OMat, first guess at the structure, which DFT may not use (20 atoms): 15 s on 4 vCPUs (AMD EPYC).", "The learned potential PET-OMat, screening and relaxations of candidate slabs, 4 runs: from 86 s (at most 96 atoms, 1 face) to 4.3 min (at most 96 atoms, 12 faces) on 16 vCPUs (AMD EPYC), summing to 9.9 min.", "Our DFT code, r²SCAN+U relaxation in a fixed cell, 10 runs (spin-polarised): from 26 s (20 atoms, 60 k-points, 5 steps) to 3.8 min (60 atoms, 20 k-points, cell with vacuum, 7 steps) on 16 vCPUs (AMD EPYC), summing to 17 min.", "Our DFT code, r²SCAN+U single point, 3 runs (20 atoms, spin-polarised): from 15 s (60 k-points) to 34 s (4×4×4 k-mesh) on 4 vCPUs (AMD EPYC), summing to 65 s.", "Our DFT code, r²SCAN+U single point, 12 runs (spin-polarised): from 17 s (20 atoms, 150 k-points) to 25 min (60 atoms, 100 k-points, cell with vacuum) on 16 vCPUs (AMD EPYC), summing to 36 min.", "Our DFT code, r²SCAN+U single point with band energies, 3 runs (60 atoms, spin-polarised, cell with vacuum): from 2.7 min (12 k-points, bands at 29 k-points) to 4.9 min (30 k-points, bands at 38 k-points) on 16 vCPUs (AMD EPYC), summing to 10 min.", "Our DFT code, r²SCAN+U single point with band energies (20 atoms, 36 k-points, bands at 1 k-point, spin-polarised): 13 s on 4 vCPUs (AMD EPYC).", "Our DFT code, HSE06 single point with band energies (20 atoms, 36 k-points, bands at 1 k-point, spin-polarised): 3.6 min on 16 vCPUs (AMD EPYC).", "Our DFT code, HSE06 single point, 3 runs (40 atoms, spin-polarised, cell with vacuum): from 31 min (6 k-points) to 62 min (9 k-points) on 16 vCPUs (AMD EPYC), summing to 2.2 h.", "Our DFT code, r²SCAN+U single point (60 atoms, 16 k-points, spin-polarised, cell with vacuum): 4.5 min on 32 vCPUs (Intel Xeon).", "Together these used 57 vCPU-hours.", "These runs were for 4 cuts of its faces together."]}}